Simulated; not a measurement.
{"material": "amorphous SiO₂/largely crystalline HfO₂ with an oxide layer of 50% B and 50% P", "family": "dipole layers between amorphous silica and largely crystalline hafnia", "design": {"dopant": "P", "codopant": "B", "share": 50}, "added_cations_1e14_per_cm2": {"B": 3.63, "P": 3.63}, "method": "Learned potentials made this structure. NEP89 quenched the two films, and PET-MAD relaxed them, and then, with every mass set to 25 u, melted the middle of the stack at 5000 K, held it at 3200 K for 4.5 ps, cooled it to 1400 K in 9 ps and then to 100 K, and relaxed it. r²SCAN in our DFT code at 500 eV (PAW, Γ point, dipole correction) then relaxed it for up to 12 steps, towards 0.12 eV/Å. Atoms tagged 0 stayed where the potentials put them, and those tagged 2 moved as one body. The undoped stacks' and crystalline oxides' values were calculated beforehand in our DFT code, with the same PAW files. A threshold shift is the vacuum step of a blank, which is the same stack with a layer of HfO₂, less this stack's. In trials with P alone, no chain of bonds joined the silica to the hafnia in 3 of 16 cells. The shift of such a cell is that of two separate faces with the oxide between them, and not of a bonded gate stack.", "check_against_measurements": {"summary": "This method missed its check against measured shifts twice. At first, against the stack with no layer, only three of La, Al, Y, Mg and Sc had the right sign, where four were asked. The blank was brought in after that, and Ti, Ta, Sr and three lanthanides were tried, the last with Y standing in for them in the melt. Differences between layers were then 0.32 V off (root mean square), where 0.25 was allowed and predicting no change gives 0.44. Against the blank, ten of the 11 shifts were too negative, and two of the three measured as positive weren't reproduced. The most negative shift was about twice the largest reported for it, and for the four new elements with negative measured shifts, differences were no better than predicting none. So the check supports a large change's direction, and not its size. Most measured doses are unknown, and two values are inferred from abstracts. The other elements, and the gap, thickness and energy, are unchecked.", "properties": {"threshold shift": {"bar": "missed, with differences between layers 0.32 V off, where 0.25 was allowed and predicting no change gives 0.44, and two of three measured positive shifts not reproduced", "least_change_taken_as_resolved": "0.75 V"}}}, "limits": "There is no silicon channel, gate metal or fixed charge, and the layer was put at the interface by hand. The potentials have no explicit long-range electrostatics. PET-MAD's energies favour large dipoles more than r²SCAN's do, so it probably exaggerates differences between layers. The slab's free faces can set its gap. The melt's height is fixed by an assumed volume for each oxide, which the added thickness mostly repeats.", "zero_of_the_shifts": "The blank only adds HfO₂ to HfO₂, which should shift nothing, yet its vacuum step lies 0.26 ± 0.05 V from that of the stack with no layer, for an unknown cause. So the zero of these shifts is unsure by about that much, and those from the blank were mostly more negative than the measured ones.", "cells": 126, "threshold_shift_V": {"mean": -0.343, "standard_error": 0.113}, "added_thickness_angstrom": {"mean": 3.064, "standard_error": 0.026}, "slab_gap_r2SCAN_plus_HSE06_opening_eV": {"mean": 4.83, "standard_error": 0.073}, "energy_per_cation_from_crystalline_oxide_eV": {"mean": -0.333, "standard_error": 0.032}, "single_cells_shifts_V": [0.32, -1.05, 1.9, -1.07, -1.14, -0.45, -3.69, -1.17, 0.56, -0.4, 0.29, -1.06, 0.07, 0.21, -1.0, 0.8, 0.33, -4.38, -1.06, -0.76, -1.6, -1.58, 0.72, 0.76, 0.15, -0.24, -0.79, -1.08, 3.85, 1.33, 1.07, 0.02, -2.05, -0.87, 1.84, -0.41, -0.47, 0.41, -1.41, -1.43, 0.44, 0.97, 0.11, 0.41, -0.71, -1.35, 0.87, 1.89, 0.52, 1.03, -0.03, -0.0, -0.84, 0.09, -1.35, -0.97, 0.04, -0.29, -1.33, -0.27, -1.9, -2.03, -1.47, -0.36, -0.67, 0.3, -1.86, 2.83, -1.04, -0.14, 1.02, -0.45, -0.91, -0.87, -1.65, -0.27, -0.37, 2.61, -0.08, -1.17, 0.73, -0.27, -1.52, -0.27, -1.49, -4.14, 1.63, -0.65, -1.36, -0.15, 0.41, -1.38, 1.94, 1.04, 3.2, -1.58, 0.01, -0.62, -2.92, -0.57, -0.96, 1.39, -0.67, -1.27, -0.17, 1.23, 0.17, -0.58, -0.96, -1.14, -0.71, -0.3, -0.57, 0.22, -0.38, -0.72, -0.6, -1.22, -1.4, -1.26, 1.06, 0.02, -1.91, -0.88, 0.54, -0.37], "report": "Means over 126 cells, each ± its standard error. Learned potentials melted, quenched and relaxed them, and r²SCAN relaxed their middles further.\nLeft out: 2 because the gap was under 0.2 eV.\nThreshold shift from the blank: −0.34 ± 0.11 V. Single cells scatter by 1.27 V, with quartiles of −1.07, −0.40 and +0.32 V.\nThat is a dipole of −0.13 ± 0.04 D for each added cation, counted positive where the hafnia's side is positive.\nFrom the stack with no layer, the shift would be −0.08 ± 0.11 V. The check against measurements didn't settle which zero is better.\nFormal ionic charges on the same atoms, with no electronic screening, would give −0.78 ± 0.35 V from the blank.\nIn 4 of the cells, HSE06 at fixed atoms moves the shift by −0.01 ± 0.02 V. That isn't included.\nNo measured shift was compared for B.\nNo measured shift was compared for P.\nB: effective coordination number 3.0, with B–O bonds of 1.37 Å. Of its oxygens, 24% also bind Si and 52% Hf. Its depths have a standard deviation of 2.1 Å.\nP: effective coordination number 3.9, with P–O bonds of 1.54 Å. Of its oxygens, 15% also bind Si and 66% Hf. Its depths have a standard deviation of 1.7 Å.\nAgainst the stack with no layer, Si–O–Si bridges change by +0.9 ± 0.2 a cell, and oxygens on just one Si by −1.8 ± 0.4. Against the blank, whose HfO₂ itself opens about two bridges, they change by +3.0 ± 0.2 and −5.8 ± 0.3.\nThickness added to the stack with no layer: +3.06 ± 0.03 Å. The melt was held 2.91 Å taller, by an assumed 40.1 Å³ for each added cation with its oxygen, so this thickness mostly repeats an input.\nGap of the whole slab: 4.83 ± 0.07 eV, against 5.09 in the blank. It is r²SCAN's mean of 3.73 eV, plus the 1.10 eV that HSE06 adds in 4 of the cells.\nIn r²SCAN the highest filled state lies 95% on O, with 41% in the two unmelted outer layers. In r²SCAN the lowest empty state lies 52% on Hf, 44% on O, with 66% in the two unmelted outer layers. A state's shares are as our DFT code divides it among the atoms, and another division would give other shares.\nEnergy to take in a cation from B₂O₃ (space group 152, relaxed in r²SCAN in VASP) and P₂O₅ (space group 62, relaxed in r²SCAN in VASP): −0.33 ± 0.03 eV. It includes what the fast quench leaves in the glass.\nIn trials with P alone, no chain of bonds joined the silica to the hafnia in 3 of 16 cells. The shift of such a cell is that of two separate faces with the oxide between them, and not of a bonded gate stack.\nr²SCAN's root mean square force on the melted atoms was 0.23 eV/Å before it relaxed them. The largest force left in a cell has a median of 0.10 eV/Å, and is at most 3.03.", "run_times": ["melt and quench of 2 cells with the learned potential PET-MAD, 64 runs (168 atoms): 2,124 to 6,098 s each on 4 vCPUs (AMD EPYC, Intel Xeon).", "r²SCAN relaxation in our DFT code, 128 runs (168 atoms): 118 to 1,279 s each on 16 vCPUs (AMD EPYC, Intel Xeon).", "HSE06 single point in our DFT code, 4 runs (168 atoms): 417 to 1,063 s each on 16 vCPUs (AMD EPYC, Intel Xeon)."]}